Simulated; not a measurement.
{"formula": "Ba5Cu2S6", "space_group": "Pbam", "property": "refractive index and optical absorption", "method": {"name": "r²SCAN+rVV10 by independent particles, moved to HSE06's gap, without excitons, local fields, phonons or spin–orbit coupling", "program": "dft", "known_error": "In our tests on 54 crystals with direct gaps over 1.2 eV, it missed the refractive index measured below the gap by 3% on average, while Abbe numbers were about a quarter too high, and absorption near the edge was often only half the measured."}, "notes": ["The onsets share the error of HSE06's gap. In our tests on 80 compounds of Cu or Ag, HSE06 missed the measured gap by 0.35 eV on average, and was usually too narrow.", "The remaining notes are on the crystal's structure and ground state.", "r²SCAN+rVV10 puts Cu's and Ag's filled d levels too high, so such a compound's gap is typically 0.6 to 1.1 eV too narrow, and can close."], "caution": "Some of these results are doubtful; see the notes after them.", "values": {"refractive_index_at_long_wavelengths": 2.24, "electronic_permittivity": 5.01, "refractive_index_at_589_nm": 2.39, "refractive_index_at_589_nm_by_polarisation": {"along a": 2.35, "along b": 2.39, "along c": 2.43}, "birefringence_at_long_wavelengths": 0.064, "birefringence_at_589_nm": 0.079, "abbe_number": null, "onset_of_direct_absorption_at_1_per_μm_eV": 2.36, "onset_above_band_gap_eV": 0.4, "onset_of_direct_absorption_at_10_per_μm_eV": 3.47, "direct_absorption_at_589_nm_per_μm": 0.16, "efficiency_of_an_ideal_solar_cell_0.5_μm_thick_by_direct_absorption_percent": 12.6}, "structure": {"cell": {"a": 12.394, "b": 14.407, "c": 4.12}, "sites": [["Ba", "2a", 0, 0, 0], ["Ba", "4g", 0.1384, 0.4494, 0], ["Ba", "4g", 0.151, 0.7459, 0], ["Cu", "4h", 0.0671, 0.2595, 0.5], ["S", "4g", 0.1059, 0.2053, 0], ["S", "4h", 0.0512, 0.6124, 0.5], ["S", "4h", 0.1719, 0.9149, 0.5]], "relaxed_in": "r²SCAN+rVV10", "starting_structure": "a calculated one from the Alexandria database"}, "ground_state": {"method": "r²SCAN+rVV10", "program": "dft", "energy_above_hull_meV_per_atom": 106, "magnetic_order": "none"}, "notes_on_the_results": {"notes": ["Every transition is moved up by 0.85 eV, which makes the least direct gap 1.96 eV, as in HSE06. That is also its band gap.", "The transition across r²SCAN+rVV10's least direct gap, at Γ, is weak: its Kane energy 2|p|²/m is 0.03 eV, as a mean over polarisations (0.09 along a, 0.00 along b and 0.00 along c). The first transition at that point whose mean Kane energy is 1 eV or more lies 1.42 eV higher.", "Direct absorption that is under 1 per μm, but can still matter in a thick piece, begins at the least direct gap of 1.96 eV.", "Some polarisation reaches 1 per μm at 2.21 eV, and at 3.21 eV all of them do, a spread of 1.00 eV. By axis, it is first reached at 2.60 eV along a, 2.21 eV along b and 3.21 eV along c. In between, the strongest absorption falls back to 1.6 per μm, at 2.59 eV.", "Up to 9 eV, the mean ε₂, smoothed by 0.1 eV, has a peak of 6.7 at 7.7 eV.", "Light of 589 nm lies above the direct gap, so the index there is the real part of a complex one, which we haven't tested and which can change fast with the wavelength. The mean index rises by 0.0999 from 656 to 486 nm, for an Abbe number of 13.9, which doesn't count, since the crystal absorbs at or near those wavelengths.", "Sunlight (AM1.5G) offers 15.6 mA/cm² above the band gap of 1.96 eV, of which a film 500 nm thick on a mirror, with no reflection at its front, absorbs 8.3. With only the radiative loss of a perfect absorber with that gap, a film's efficiency would be 12.6%."]}, "run_times": {"this_property": ["HSE06 single point with band energies (26 atoms, 12 k-points, bands at 3 k-points): 32 s on 32 vCPUs (Intel Xeon).", "r²SCAN+rVV10 single point with independent-particle optics (26 atoms, 24 k-points, 304 bands, k·p interpolation between the k-points): 7.1 min on 4 vCPUs (Intel Xeon).", "r²SCAN+rVV10 single point with independent-particle optics (26 atoms, 24 k-points, 1 k-point for the optics, 90 empty bands): 23 s on 16 vCPUs (AMD EPYC).", "Together these used 52 vCPU-minutes."]}}